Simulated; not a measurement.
{"formula": "BiSn2S4", "space_group": "R-3m", "property": "optical response and colour of a metal", "method": {"name": "r²SCAN+rVV10", "program": "dft", "known_error": "In our tests on 21 metals, its reflectance near 633 nm missed the measured one by 4 percentage points in the median, but by 19 to 28 in copper, TiN and AuAl₂, and in an earlier test by 38 in VN."}, "notes": ["The spectrum is that of independent particles, without local fields or spin–orbit coupling. The free electrons' damping isn't calculated, but taken as 0.1 eV. The transitions between bands are smeared by 0.1 eV, and their lifetimes, which would smooth peaks and dips, are left out.", "A reflectance is a flat surface's at normal incidence, and the colour is that of its mirror reflection in daylight. They and ε are means over polarisations. The film is free-standing and has that mean ε, and the sunlight is AM1.5G. The sphere is far smaller than the wavelength, and a value for a range is a mean over photon energy.", "Local fields would change ε most for light polarised perpendicular to its layers.", "The lowest plasmon is taken as the first energy at which ε₁ rises through zero with an ε₂ under 2, or under 5 if that zero is sharp. The strongest peak of energy loss can lie far higher."], "values": {"unscreened_plasma_energy_of_free_electrons_eV": 2.8, "least_unscreened_plasma_energy_over_polarisations_eV": 2.66, "polarisation_of_plasmon_and_onset": "along c", "lowest_plasmon_eV": 0.99, "interband_onset_eV": null, "width_of_clear_window_above_plasmon_eV": 0.0, "reflectance_percent": {"450 nm": 44, "550 nm": 46, "633 nm": 42, "650 nm": 42}, "permittivity_at_633_nm": {"ε1": 17, "ε2": 11}, "interband_ε2": {"0.5 eV": 16, "0.75 eV": 8.7, "1 eV": 2.1, "1.25 eV": 1.7, "1.5 eV": 3.6, "2 eV": 11, "3 eV": 17, "5 eV": 7.4}, "colour_CIELAB": {"L*": 73, "a*": -4, "b*": 0, "C*": 4}, "sunlight_absorbed_by_an_opaque_piece_percent": 60, "daylight_through_a_10_nm_film_percent": 26, "width_of_hyperbolic_range_eV": 0.0, "absorption_of_a_small_sphere_in_water_um2_per_um3": {"400 to 700 nm": 8.9, "700 to 1350 nm": 4.3}, "mean_interband_ε2_from_800_to_2500_nm": 5.4}, "structure": {"cell": {"a": 3.945, "c": 38.347}, "sites": [["Bi", "3a", 0, 0, 0], ["Sn", "6c", 0, 0, 0.2368], ["S", "6c", 0, 0, 0.1309], ["S", "6c", 0, 0, 0.3769]], "relaxed_in": "r²SCAN+rVV10", "starting_structure": "a calculated one from the Alexandria database"}, "ground_state": {"method": "r²SCAN+rVV10", "program": "dft", "energy_above_hull_meV_per_atom": 112, "magnetic_order": "none"}, "notes_on_the_results": {"notes": ["The free electrons' plasma energy is 2.80 eV (2.7 across c and 3.1 along c). The plasmon is given for light polarised along c, where the crystal conducts best. With the transitions between bands, the lowest plasmon lies at 0.99 eV, where that polarisation's ε₁ rises through zero and ε₂, with the free electrons' part, is 3.4. With such a loss a zero counts only if its width is under a fifth of its energy, and this one's width is 0.18 eV, which depends on the assumed damping. By axis, the lowest plasmons are: 0.98 eV across c and 0.99 eV along c.", "Up to 8 eV, the mean ε₂ of the transitions between bands has a local peak of 18 at 2.4 eV. For light polarised along c, the ε₂ of the transitions between bands is already over 1 at 0.3 eV, the lowest energy that is looked at, so no onset is given. It is over 1 at the plasmon, so no clear window, in which it would stay under 1, opens there.", "At 633 nm, depending on the polarisation, it reflects 44% across c and 39% along c, a contrast of 5 points.", "Between 0.5 and 5 eV, a small sphere of it in water absorbs with its most prominent peak at 0.92 eV, where its cross-section for each volume is 22 μm² per μm³ and ε is −2.7 + 4.3i for the polarisation that absorbs most. By 5 eV that cross-section has risen further, to 67. The sphere's plasmon needs ε₁ near −3.5 and a small ε₂.", "From 6.40 eV to 7.04 eV, ε₁ is negative for one polarisation and positive for another, and that is the widest of several such stretches. But to count as hyperbolic it has to be larger in size than ε₂ in both, and no such range is 0.05 eV wide. Within that stretch it comes nearest at 6.72 eV, where ε is −1.1 + 5.7i across c and 0.43 + 4.1i along c."]}, "run_times": {"this_property": ["r²SCAN+rVV10 single point with independent-particle optics (7 atoms, 432 k-points, 83 bands, k·p interpolation between the k-points): 47 s on 4 vCPUs (AMD EPYC)."]}}